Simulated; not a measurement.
{"formula": "ZnIn3AsSe4", "space_group": "P1", "property": "dielectric response", "method": {"name": "r²SCAN perturbation theory for the field, and r²SCAN+rVV10 finite displacements for the vibrations, at 0 K", "program": "dft", "known_error": "In our tests against measurements, in r²SCAN, electronic permittivities of main-group and closed-shell compounds were typically 4% too high (65 crystals), and static ones under 20 were 4% off (85, mostly measured at room temperature)."}, "notes": ["In our tests on crystals that have gaps under 1.5 eV and no Pb or Bi, the electronic permittivity was up to 40% off.", "The indices and the reflectance, at normal incidence, hold well below the gap and above the vibrations, and the polarisability is by Clausius and Mossotti's relation. A single permittivity is a mean over directions, and the single index and the reflectance follow from the mean electronic permittivity. The principal indices are listed lowest first, and the birefringence is their spread.", "Tensors have x along a and y in the plane of a and b, and a Born tensor is that of the atom at its site's listed position, with a row for each direction of the field. An element's sites are numbered in the structure's order.", "The listed frequencies are harmonic, at Γ and transverse, with each degenerate set given once. Stability away from Γ wasn't calculated.", "The static permittivity is for a cell that keeps its shape, so it leaves out any part from a piezoelectric strain.", "The remaining notes are on the crystal's structure and ground state.", "The gap in r²SCAN+rVV10 is typically 20 to 30% too narrow, by our tests."], "caution": "Some of these results are doubtful; see the notes after them.", "structure": {"cell": {"a": 5.804, "b": 7.1, "c": 7.135, "alpha": 80.23, "beta": 66.01, "gamma": 66.07}, "sites": [["Zn", "1a", 0, 0, 0], ["In", "1a", 0.4169, 0.3847, 0.8057], ["In", "1a", 0.6292, 0.5931, 0.1942], ["In", "1a", 0.823, 0.7948, 0.5971], ["As", "1a", 0.4395, 0.711, 0.9032], ["Se", "1a", 0.0752, 0.2676, 0.1227], ["Se", "1a", 0.2693, 0.462, 0.488], ["Se", "1a", 0.6455, 0.9208, 0.2978], ["Se", "1a", 0.9034, 0.0997, 0.6841]], "relaxed_in": "r²SCAN+rVV10", "starting_structure": "a calculated one from the Materials Project"}, "values": {"static_permittivity": 10.9, "electronic_permittivity": 7.58, "ionic_permittivity": 3.34, "refractive_index": 2.75, "principal_refractive_indices": [2.741, 2.746, 2.775], "birefringence": 0.034, "reflectance_below_the_gap": 0.218, "electronic_polarisability_Å3_per_formula_unit": 40.3, "static_permittivity_tensor": [[10.7, -0.1, 0], [-0.1, 10.8, 0.1], [0, 0.1, 11.2]], "electronic_permittivity_tensor": [[7.53, -0.01, -0.02], [-0.01, 7.68, 0.05], [-0.02, 0.05, 7.55]], "born_charges_e": [{"site": "Zn", "mean": 2.04, "tensor": [[2.05, -0.37, 0.28], [0.16, 2.2, -0.03], [-0.34, -0.08, 1.87]]}, {"site": "In1", "mean": 2.71, "tensor": [[2.73, 0.57, -0.28], [-0.44, 2.87, -0.05], [0.31, -0.11, 2.53]]}, {"site": "In2", "mean": 2.72, "tensor": [[2.72, 0.28, 0.26], [-0.27, 2.5, 0.16], [-0.22, 0.15, 2.95]]}, {"site": "In3", "mean": 2.73, "tensor": [[2.69, -0.53, -0.25], [0.51, 2.57, 0.11], [0.21, 0.09, 2.94]]}, {"site": "As", "mean": -1.78, "tensor": [[-1.8, -0.01, -0.01], [-0.02, -1.8, 0.05], [0, -0.07, -1.73]]}, {"site": "Se1", "mean": -2.1, "tensor": [[-2.17, -0.18, 0.59], [-0.16, -2.46, -0.26], [0.55, -0.23, -1.66]]}, {"site": "Se2", "mean": -2.15, "tensor": [[-2.13, 0.67, 0.19], [0.64, -1.63, 0.21], [0.23, 0.26, -2.68]]}, {"site": "Se3", "mean": -2.12, "tensor": [[-2.08, -0.53, -0.26], [-0.57, -1.66, 0.14], [-0.29, 0.15, -2.61]]}, {"site": "Se4", "mean": -2.07, "tensor": [[-2.0, 0.09, -0.52], [0.15, -2.6, -0.32], [-0.46, -0.16, -1.62]]}], "infrared_active_frequencies_cm-1": [62, 66, 71, 73, 80, 82, 87, 89, 114, 163, 171, 172, 174, 187, 193, 197, 200, 201, 204, 207, 214, 228, 232, 234], "permittivity_that_each_adds": [0.01, 0.02, 0.08, 0.12, 0.13, 0.11, 0.04, 0.1, 0.0, 0.05, 0.01, 0.06, 0.04, 0.56, 0.53, 0.35, 0.32, 0.1, 0.33, 0.12, 0.03, 0.08, 0.06, 0.1], "other_optical_frequencies_cm-1": [], "highest_polar_longitudinal_frequency_cm-1": 245}, "ground_state": {"method": "r²SCAN+rVV10", "program": "dft", "energy_above_hull_meV_per_atom": 6, "magnetic_order": "none"}, "notes_on_the_results": {"notes": ["The least direct gap is only 1.25 eV in r²SCAN+rVV10, whose gaps are usually too narrow, so the electronic permittivity and the figures that grow with it may be too large. In our tests r²SCAN's ε∞ was 7% above measurement in GaAs, but 29% in Cu₂O, whose band edge has d states.", "Of the 3.34 that the ions add to the mean permittivity, 0.56 comes from the vibration at 187 cm⁻¹ (kinetic energy 53% Se, 26% Zn and 19% In), 0.53 from that at 193 cm⁻¹ (62% Se and 34% In) and 0.35 from that at 197 cm⁻¹ (57% Se, 25% In and 17% Zn). The lowest vibration that adds 0.1 or more is at 73 cm⁻¹ (40% In, 36% Se, 14% Zn and 10% As), and adds 0.12. The polar vibrations' mean frequency, weighted by what each adds and taken over inverse squares, is 143 cm⁻¹.", "The lowest optical vibration's kinetic energy is 61% In and 29% Se, and the highest one's 58% As, 21% Zn and 13% In."]}, "run_times": {"this_property": ["r²SCAN+rVV10 finite-difference Γ-point phonons with their ground state (9 atoms, 120 k-points): 15 s on one H100 GPU.", "r²SCAN DFPT permittivity and Born charges with their ground state (9 atoms, 120 k-points, 336-point k-mesh for the density and further k-points of its own for the field's response): 2.0 min on 16 vCPUs (AMD EPYC).", "Together these used 33 vCPU-minutes and 15 s of an H100."]}}